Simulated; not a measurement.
{"formula": "Mg4HfAu5", "space_group": "P4/mmm", "property": "electric field gradients and quadrupole couplings", "method": {"name": "r²SCAN", "program": "dft", "known_error": "In our tests on 74 crystals, none a known magnet or with a U, 83 quadrupole couplings lay typically 10% from the measured ones, but small ones can be far off, and in four salts with nearly degenerate d orbitals Fe's Mössbauer splittings were mostly 1.6 to 3 times too large."}, "notes": ["Spin–orbit coupling is left out, which can move the gradients at and beside Hf and Au. In our tests it moved some heavy elements' by next to nothing, and Bi's in Bi₂Se₃ by over half.", "The gradients are those of the magnetic state, whose order, uneven filling of the orbitals or slight distortion can give a site a gradient or an asymmetry that the structure's symmetry forbids. An NQR line leaves out the hyperfine field of that order, which would split it.", "The remaining notes are on the crystal's structure and ground state.", "r²SCAN can give a metal moments that are too large, or that the real one lacks, and can choose the wrong order."], "caution": "Some of these results are doubtful; see the notes after them.", "values": {"sites": null}, "structure": {"cell": {"a": 3.237, "c": 17.048}, "sites": [["Mg", "2g", 0, 0, 0.2075], ["Mg", "2g", 0, 0, 0.4027], ["Hf", "1a", 0, 0, 0], ["Au", "1d", 0.5, 0.5, 0.5], ["Au", "2h", 0.5, 0.5, 0.1065], ["Au", "2h", 0.5, 0.5, 0.3053]], "relaxed_in": "r²SCAN", "starting_structure": "a calculated one from the Alexandria database"}, "ground_state": {"method": "r²SCAN", "program": "dft", "energy_above_hull_meV_per_atom": 19, "magnetic_order": "ferromagnetic", "kind_of_order_is_decided_in_this_method": false}, "notes_on_the_results": {"notes": ["The gradients are for atoms at rest. Vzz is the tensor's principal value of largest size, in 10²¹ V/m², and η its asymmetry. C_Q is the size of eQVzz/h, for ¹⁹⁷Au, which has spin 3/2 and Q = +547 mb (Stone, IAEA, INDC(NDS)-0833, 2021). A site's number counts its element's sites in the structure's order. None is given as a value, since a gradient at Au didn't settle.", "At Au1, Vzz = +1.76 along c and η = 0, so ¹⁹⁷Au has C_Q = 23.3 MHz and its NQR line at 11.7 MHz. A coarser mesh of k-points changes it by 14%.", "The gradient at Au2 didn't settle, since its Vzz of about −0.70 changes by 0.22 on a coarser mesh of k-points.", "The gradient at Au3 didn't settle, since its Vzz of about −0.46 changes by 0.13 on a coarser mesh of k-points.", "By Löwdin's projections, Au1's d orbitals hold 9.83 electrons, and dxy + dx²−y² − (dxz + dyz)/2 − dz² is 0.00, with z along the axis of Vzz. These counts move charge from anions to cations, so they compare only between sites with like neighbours, and to about 0.03 electron. A positive imbalance makes Vzz more positive, but uneven p orbitals, which aren't counted, often outweigh it.", "Vzz at other sites: Mg1 +0.04, Mg2 +0.03, Hf +8.43.", "At another element's site that isn't called unsure, a coarser mesh of k-points may change the gradient by up to a quarter, or by 0.04 × 10²¹ V/m² where it is small.", "The remaining notes are on the crystal's structure and ground state.", "The magnetic order is undecided, since the lowest states are too close to rank with confidence."]}, "run_times": {"this_property": ["r²SCAN single point with electric field gradients, 2 runs (10 atoms, spin-polarised, 800 eV cutoff): 2.6 min (1,024 k-points) and 4.4 min (2,352 k-points) on 16 vCPUs (AMD EPYC).", "r²SCAN single point (10 atoms, 484 k-points, spin-polarised): 94 s on 4 vCPUs (AMD EPYC).", "Together these used 2.0 vCPU-hours."]}}